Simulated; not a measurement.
{"formula": "Sc2RuGe", "space_group": "P4/mmm", "property": "band gap", "method": {"name": "HSE06, without phonons or spin–orbit coupling", "program": "dft", "known_error": "In our tests HSE06 closed several narrow gaps, of up to 0.3 eV, and an optical one of 0.75 eV. A zero can also be false where the real crystal has a lower symmetry."}, "structure": {"cell": {"a": 3.321, "c": 6.325}, "sites": [["Sc", "2g", 0, 0, 0.2377], ["Ru", "1c", 0.5, 0.5, 0], ["Ge", "1d", 0.5, 0.5, 0.5]], "relaxed_in": "r²SCAN", "starting_structure": "a calculated one from the Alexandria database"}, "values": {"band_gap_eV": 0.0}, "ground_state": {"method": "r²SCAN", "program": "dft", "energy_above_hull_meV_per_atom": 88, "band_gap_eV": 0.0, "magnetic_order": "none"}, "run_times": {"this_property": ["HSE06 single point with band energies (4 atoms, 216 k-points, bands at 6 k-points): 26 s on 16 vCPUs (Intel Xeon)."]}}